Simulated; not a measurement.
{"formula": "Be3Mn4Si3O12S", "space_group": "P-43n", "property": "Bader charges", "method": {"name": "r²SCAN+U (U = 1.7 eV on Mn), with Bader's analysis of the density", "program": "our DFT code", "known_error": "In our tests on over 100 crystals, our DFT code's and VASP's mean charges of an element differed by 0.01 e in the median, and by about 0.3 e at most, in perchlorates, where our DFT code's match a calculation with all the electrons."}, "notes": ["A Bader charge is not an oxidation state: in a salt it's usually smaller, and in an alloy it also counts how the atoms share the space.", "Our own script averages the atoms' charges, and gives any maximum of the density on a bond between two like atoms of a non-metal or metalloid to those atoms.", "The remaining notes are on the crystal's structure and ground state.", "In our tests on oxides, the gap in r²SCAN with a U missed measured ones by 0.5 eV on average, and was about as often too wide as too narrow.", "r²SCAN+U can choose the wrong magnetic order, or give one to a crystal that really has none."], "values": {"mean_charges_e": {"Be": 1.77, "Mn": 1.48, "Si": 3.32, "O": -1.66, "S": -1.3}, "mean_basin_volumes_Å3": {"Be": 1.4, "Mn": 12.8, "Si": 2.8, "O": 15.6, "S": 34.4}}, "structure": {"cell": {"a": 8.296}, "sites": [["Be", "6c", 0.25, 0.5, 0], ["Mn", "8e", 0.171, 0.171, 0.171], ["Si", "6d", 0.25, 0, 0.5], ["O", "24i", 0.0828, 0.3589, 0.6414], ["S", "2a", 0, 0, 0]], "relaxed_in": "r²SCAN+U (U = 1.7 eV on Mn)", "starting_structure": "a calculated one from the Materials Project"}, "ground_state": {"method": "r²SCAN+U", "program": "our DFT code", "energy_above_hull_meV_per_atom": 0, "magnetic_order": "antiferromagnetic"}, "run_times": {"this_property": ["Our DFT code, r²SCAN+U single point with Bader charges (46 atoms, 5×5×5 k-mesh, spin-polarised): 2.2 min on 16 vCPUs (AMD EPYC)."]}}